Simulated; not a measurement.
{"formula": "NaCaScCl6", "space_group": "P-31c", "property": "band gap under pressure", "method": {"name": "r²SCAN+rVV10, from cells of slightly less and more volume with the shape and atoms relaxed, at 0 K", "program": "dft", "known_error": "In our tests of r²SCAN on nine mostly stiff crystals without moments, the gap's dE/d ln V was on average 1.0 eV from the measured one and its dE/dP 7 meV per GPa, though a soft crystal's error per GPa can be many times that."}, "notes": ["The remaining notes are on the crystal's structure and ground state.", "The gap of a halide in r²SCAN+rVV10 is typically 25 to 35% too narrow, by our tests."], "caution": "Some of these results are doubtful; see the notes after them.", "structure": {"cell": {"a": 6.701, "c": 11.831}, "sites": [["Na", "2b", 0, 0, 0], ["Ca", "2c", "1/3", "2/3", 0.25], ["Sc", "2d", "2/3", "1/3", 0.25], ["Cl", "12i", 0.0258, 0.3645, 0.6292]], "relaxed_in": "r²SCAN+rVV10", "starting_structure": "a calculated one from the Alexandria database"}, "values": {"gap_slope_with_pressure_meV_per_GPa": -42.0, "gap_slope_with_log_volume_eV": 1.03, "least_direct_gap_slope_with_log_volume_eV": 0.3, "hydrostatic_bulk_modulus_GPa": 24.4}, "ground_state": {"method": "r²SCAN+rVV10", "program": "dft", "energy_above_hull_meV_per_atom": 1, "band_gap_eV": 4.34, "magnetic_order": "none"}, "notes_on_the_results": {"notes": ["With 2% less and more volume (steps of 0.02 in ln V), and the shape and atoms relaxed, the pressure changes by +0.52 and −0.46 GPa, which is a bulk modulus of 24.4 GPa. Each 1% of volume changes a by 0.21% and c by 0.57%.", "The r²SCAN+rVV10 gap changes by −21 meV when squeezed and by +20 meV when stretched, so dE/d ln V is 1.03 eV and dE/dP is −42.0 meV per GPa.", "The least direct gap changes by −10 meV when squeezed and by +2 meV when stretched, so its dE/d ln V is 0.30 eV and its dE/dP is −12.1 meV per GPa. The two sides differ, so that slope is rough.", "A slope of under 1 eV in the volume is within the method's error, so even its sign is unsure."]}, "run_times": {"this_property": ["r²SCAN+rVV10 relaxation in a fixed cell, 5 runs (18 atoms, 144 k-points): from 13 s (1 step) to 23 s (2 steps) on 16 vCPUs (Intel Xeon), summing to 87 s.", "r²SCAN+rVV10 single point with band energies, 3 runs (18 atoms, 32 k-points): from 7 s (bands at 19 k-points) to 9 s (bands at 18 k-points) on 16 vCPUs (Intel Xeon), summing to 24 s.", "Together these used 30 vCPU-minutes."]}}